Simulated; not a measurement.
{"formula": "Mn2Si(P2O7)2", "space_group": "C2/c", "property": "phonon spectrum", "method": {"name": "harmonic phonons by finite displacements in r²SCAN+U", "program": "The DFT code for the forces and phonopy 4.13 for the interpolation, with our own scripts for the force constants and sums", "known_error": "In our tests of r²SCAN on magnetic insulators, mostly with a U, the highest optical frequency at Γ, without any longitudinal shift, was typically 1% from the measured one and at worst 35% (17 crystals), and the entropy, which lacks the spins' part, up to 22% too low (4)."}, "notes": ["The force constants are from frozen waves at 6 distinct wavevectors, on a superlattice that is at least 10 Å across.", "The LO–TO splitting is from Born charges and ε∞ found by perturbation theory with PBEsol+U, on the crystal as relaxed in PBEsol+U, with a U of 3.9 eV on Mn, so the longitudinal modes and the highest frequency are less sure than the rest.", "The optical frequencies at Γ are without the shift of the longitudinal modes.", "The sums over the modes are given whether or not the crystal survives to each temperature, and leave out anharmonicity, thermal expansion and the spins' part.", "An instability between the calculated wavevectors could be missed, as could a weak one to a uniform strain.", "The Debye temperature is that of a Debye spectrum with the same mean frequency, and can lie far from the usual one, which rests on the sound waves.", "The dispersion's lines are in the reciprocal axes of the conventional cell, and run from Γ up to the wave that doubles the primitive cell. A point with * is interpolated, which is least sure for the lowest branches, and can make a real mode imaginary. At ζ = 0 the longitudinal modes have their shift for that direction. Only the lowest and the highest modes are listed, and … stands for the rest.", "Wavevectors q are in the reciprocal axes of the conventional cell.", "The remaining notes are on the crystal's structure and ground state.", "In our tests on oxides of divalent Mn or Ni, the gap in r²SCAN with a U was mostly too narrow, by up to 1.8 eV.", "r²SCAN+U can choose the wrong magnetic order, or give one to a crystal that really has none."], "structure": {"cell": {"a": 17.14, "b": 5.072, "c": 12.411, "beta": 103.35}, "sites": [["Mn", "8f", 0.2461, 0.1544, 0.1313], ["Si", "4e", 0, 0.8511, 0.25], ["P", "8f", 0.1218, 0.3583, 0.6324], ["P", "8f", 0.1338, 0.169, 0.4147], ["O", "8f", 0.0433, 0.3363, 0.6765], ["O", "8f", 0.0636, 0.037, 0.3296], ["O", "8f", 0.0914, 0.2156, 0.5153], ["O", "8f", 0.1393, 0.3591, 0.1177], ["O", "8f", 0.153, 0.426, 0.3697], ["O", "8f", 0.1891, 0.1942, 0.7014], ["O", "8f", 0.2015, 0.0238, 0.9529]], "relaxed_in": "r²SCAN+U (U = 1.7 eV on Mn)", "starting_structure": "a measured one from the Crystallography Open Database"}, "values": {"has_imaginary_modes": false, "highest_frequency_cm-1": 1310, "optical_frequencies_at_gamma_cm-1": [42, 81, 83, 96, 97, 100, 103, 104, 106, 108, 122, 132, 132, 137, 140, 141, 145, 151, 156, 159, 162, 162, 169, 174, 178, 178, 185, 191, 199, 204, 206, 209, 219, 222, 232, 238, 241, 248, 249, 265, 269, 278, 286, 290, 291, 305, 312, 320, 331, 350, 352, 355, 365, 373, 376, 394, 395, 415, 416, 422, 436, 440, 442, 448, 455, 458, 460, 483, 497, 500, 502, 507, 512, 518, 524, 526, 531, 547, 553, 558, 565, 567, 567, 606, 660, 703, 706, 725, 739, 741, 744, 747, 789, 791, 793, 955, 956, 957, 1036, 1045, 1046, 1056, 1063, 1075, 1090, 1105, 1117, 1127, 1134, 1149, 1151, 1181, 1197, 1201, 1202, 1210, 1211, 1212, 1222, 1231, 1232, 1253, 1262], "highest_longitudinal_frequency_at_gamma_cm-1": 1310, "frequencies_at_zone_boundary_cm-1": {"q = (1, 0, 0)": [38, 62, 67, 83, 84, 97, 101, 102, 104, 105, 110, 114, 116, 116, 116, 128, 140, 141, 146, 149, 157, 158, 161, 162, 163, 165, 175, 175, 180, 184, 185, 185, 201, 203, 207, 211, 216, 217, 229, 234, 236, 240, 242, 273, 277, 287, 290, 290, 323, 332, 343, 343, 351, 356, 360, 366, 367, 369, 397, 404, 413, 421, 425, 432, 432, 449, 457, 457, 459, 461, 493, 495, 504, 507, 509, 510, 520, 520, 523, 535, 544, 553, 559, 564, 569, 570, 610, 656, 709, 710, 721, 740, 740, 746, 748, 788, 793, 794, 955, 957, 960, 1010, 1048, 1057, 1064, 1067, 1085, 1099, 1118, 1123, 1146, 1146, 1150, 1154, 1192, 1205, 1207, 1208, 1209, 1210, 1221, 1224, 1234, 1255, 1259, 1261], "q = (0, 0, 1/2)": [42, 42, 51, 51, 75, 75, 93, 93, 103, 103, 111, 111, 114, 114, 130, 130, 135, 135, 142, 142, 148, 148, 160, 160, 171, 171, 175, 175, 183, 183, 197, 197, 200, 200, 219, 219, 230, 230, 238, 238, 243, 243, 268, 268, 286, 286, 300, 300, 307, 307, 325, 325, 345, 345, 361, 361, 374, 374, 393, 393, 427, 427, 430, 430, 434, 434, 455, 455, 461, 461, 487, 487, 514, 514, 516, 516, 529, 529, 532, 532, 553, 553, 559, 559, 575, 575, 634, 634, 704, 704, 730, 730, 740, 740, 773, 773, 792, 792, 956, 956, 1035, 1035, 1046, 1046, 1060, 1060, 1090, 1090, 1115, 1115, 1132, 1132, 1151, 1151, 1194, 1194, 1202, 1202, 1210, 1210, 1219, 1219, 1244, 1244, 1258, 1258], "q = (1, 0, 1/2)": [59, 59, 65, 65, 88, 88, 96, 96, 109, 109, 113, 113, 123, 123, 130, 130, 132, 132, 149, 149, 156, 156, 161, 161, 174, 174, 176, 176, 183, 183, 186, 186, 196, 196, 202, 202, 221, 221, 227, 227, 235, 235, 251, 251, 288, 288, 302, 302, 322, 322, 342, 342, 349, 349, 362, 362, 370, 370, 399, 399, 417, 417, 427, 427, 441, 441, 451, 451, 463, 463, 500, 500, 508, 508, 511, 511, 520, 520, 537, 537, 541, 541, 559, 559, 572, 572, 633, 633, 708, 708, 728, 728, 741, 741, 773, 773, 793, 793, 957, 957, 988, 988, 1050, 1050, 1063, 1063, 1101, 1101, 1115, 1115, 1145, 1145, 1157, 1157, 1202, 1202, 1206, 1206, 1208, 1208, 1219, 1219, 1240, 1240, 1258, 1258], "q = (1/2, 1/2, 0)": [73, 78, 88, 88, 90, 94, 102, 106, 110, 118, 118, 120, 122, 126, 134, 135, 140, 143, 144, 148, 150, 150, 155, 159, 164, 168, 179, 180, 180, 186, 189, 192, 193, 199, 207, 211, 212, 221, 230, 230, 241, 241, 254, 263, 277, 280, 288, 298, 320, 324, 327, 331, 340, 345, 362, 364, 366, 366, 385, 401, 411, 415, 423, 425, 441, 442, 457, 458, 463, 464, 482, 502, 502, 505, 508, 517, 518, 519, 528, 530, 533, 541, 561, 562, 568, 574, 596, 646, 706, 716, 722, 732, 738, 743, 767, 787, 793, 804, 952, 958, 959, 988, 1047, 1049, 1053, 1058, 1078, 1083, 1083, 1099, 1121, 1127, 1148, 1153, 1177, 1179, 1210, 1216, 1224, 1224, 1233, 1242, 1253, 1265, 1291, 1299], "q = (1/2, 1/2, 1/2)": [74, 74, 81, 83, 92, 95, 106, 107, 109, 122, 124, 125, 127, 128, 130, 133, 137, 137, 140, 144, 148, 155, 160, 167, 168, 171, 173, 174, 185, 189, 189, 192, 192, 193, 204, 208, 215, 225, 233, 239, 242, 246, 247, 263, 275, 281, 290, 295, 305, 313, 330, 339, 346, 346, 358, 366, 368, 373, 387, 397, 414, 418, 422, 424, 432, 443, 455, 456, 465, 469, 482, 488, 504, 507, 517, 517, 520, 520, 523, 528, 533, 537, 560, 566, 567, 574, 617, 626, 706, 713, 724, 728, 743, 743, 779, 779, 797, 798, 954, 956, 971, 976, 1046, 1051, 1051, 1055, 1079, 1082, 1091, 1096, 1122, 1125, 1148, 1154, 1178, 1178, 1210, 1216, 1220, 1228, 1232, 1244, 1248, 1269, 1289, 1299]}, "dispersion_cm-1": {"(ζ, 0, 0)": {"ζ = 0": [0, 0, 0, 42, 81, 83, 96, 97, 100, 103, 104, 107, 108, 123, 132, 132, 137, "…", 1231, 1232, 1253, 1257, 1262], "ζ = 1/2*": [33, 40, 55, 72, 83, 83, 90, 98, 99, 102, 106, 109, 110, 128, 129, "…", 1227, 1234, 1254, 1258, 1262], "ζ = 1": [38, 62, 67, 83, 84, 97, 101, 102, 104, 105, 110, 114, 116, 116, 117, "…", 1224, 1234, 1255, 1259, 1261]}, "(0, ζ, 0)": {"ζ = 0": [0, 0, 0, 42, 81, 83, 96, 97, 100, 103, 104, 106, 108, 122, 132, 132, 137, "…", 1222, 1231, 1253, 1262, 1310], "ζ = 1/2*": [76, 87, 89, 90, 92, 92, 102, 106, 109, 114, 116, 121, 122, 126, 130, "…", 1242, 1251, 1267, 1290, 1300], "ζ = 1": [38, 62, 67, 83, 84, 97, 101, 102, 104, 105, 110, 114, 116, 116, 117, "…", 1224, 1234, 1255, 1259, 1261]}, "(0, 0, ζ)": {"ζ = 0": [0, 0, 0, 42, 81, 83, 96, 97, 100, 103, 104, 108, 112, 124, 132, 132, 137, "…", 1231, 1232, 1247, 1253, 1262], "ζ = 1/4*": [22, 28, 42, 49, 68, 86, 88, 101, 104, 104, 107, 109, 116, 119, 122, 134, "…", 1224, 1238, 1246, 1255, 1261], "ζ = 1/2": [43, 43, 51, 51, 75, 75, 93, 93, 103, 103, 111, 111, 114, 114, 130, 130, 135, 135, 142, 142, 148, 148, 160, 160, 171, 171, 175, 175, 183, 183, "…", 1202, 1202, 1210, 1210, 1219, 1219, 1244, 1244, 1258, 1258]}}, "density_of_states": {"bin_width_cm-1": 100, "percent_of_modes": [6, 20, 12, 9, 10, 11, 1, 8, 0, 3, 6, 6, 8, 0]}, "mean_frequency_cm-1": 522, "mean_frequency_by_element_cm-1": {"Mn": 184, "Si": 613, "P": 645, "O": 529}, "debye_temperature_of_the_mean_frequency_K": 1001, "widest_gap_cm-1": 148, "branch_groups": [{"branches": 58, "range_cm-1": [0, 376], "kinetic_energy_percent": {"O": 65, "Mn": 20, "P": 13}}, {"branches": 12, "range_cm-1": [383, 472], "kinetic_energy_percent": {"O": 86}}, {"branches": 16, "range_cm-1": [479, 579], "kinetic_energy_percent": {"O": 72, "P": 23}}, {"branches": 2, "range_cm-1": [596, 660], "kinetic_energy_percent": {"O": 57, "P": 41}}, {"branches": 10, "range_cm-1": [703, 804], "kinetic_energy_percent": {"P": 43, "O": 35, "Si": 23}}, {"branches": 16, "range_cm-1": [952, 1164], "kinetic_energy_percent": {"O": 76, "P": 21}}, {"branches": 12, "range_cm-1": [1176, 1310], "kinetic_energy_percent": {"O": 66, "P": 31}}], "zero_point_energy_meV_per_atom": 97.1, "vibrational_free_energy_meV_per_atom": {"50 K": 97, "100 K": 96, "200 K": 88, "298 K": 74, "600 K": 2, "1000 K": -144}, "vibrational_entropy_J_per_K_mol_atoms": {"50 K": 1.1, "100 K": 4.1, "200 K": 10.6, "298 K": 16.2, "600 K": 29.2, "1000 K": 40.6}, "isochoric_heat_capacity_J_per_K_mol_atoms": {"50 K": 2.5, "100 K": 6.6, "200 K": 12.2, "298 K": 15.7, "600 K": 21.1, "1000 K": 23.3}, "isochoric_specific_heat_at_298_K_J_per_g_K": 0.68, "mean_on_site_force_constant_N_per_m": {"Mn": 139, "Si": 782, "P": 1039, "O": 396}, "rms_displacement_along_one_axis_at_298_K_Å": {"Mn": 0.09, "Si": 0.07, "P": 0.078, "O": 0.105}, "rms_displacement_along_one_axis_at_0_K_Å": {"Mn": 0.046, "Si": 0.04, "P": 0.042, "O": 0.061}, "rms_displacement_by_axis_at_298_K_Å": {"Mn": {"a": 0.087, "b": 0.09, "c": 0.094}, "Si": {"a": 0.065, "b": 0.079, "c": 0.067}, "P": {"a": 0.075, "b": 0.082, "c": 0.075}, "O": {"a": 0.101, "b": 0.109, "c": 0.105}}}, "ground_state": {"method": "r²SCAN+U", "program": "dft", "energy_above_hull_meV_per_atom": 0, "magnetic_order": "antiferromagnetic"}, "notes_on_the_results": {"notes": ["The zone's boundary is listed only where a wave doubles the cell. The softest mode there has 50% of its kinetic energy on O, 26% on P and 23% on Mn. O moves furthest.", "The forces are those of its calculated antiferromagnetic order at 0 K."]}, "run_times": {"this_property": ["r²SCAN+U single point, 287 runs (spin-polarised): from 20 s (42 atoms, 24 k-points) to 1.7 min (84 atoms, 12 k-points) on 16 vCPUs (AMD EPYC), summing to 4.9 h.", "PBEsol+U single point, 2 runs (42 atoms, spin-polarised): 17 s (25 k-points) and 41 s (96 k-points) on 16 vCPUs (AMD EPYC).", "PBEsol+U relaxation (42 atoms, 25 k-points, spin-polarised, 8 steps): 42 s on 16 vCPUs (AMD EPYC).", "PBEsol+U single point with band energies, 3 runs (42 atoms, 96 k-points, spin-polarised): from 47 s (bands at 15 k-points) to 95 s (bands at 106 k-points) on 16 vCPUs (AMD EPYC), summing to 3.2 min.", "PBEsol+U DFPT permittivity and Born charges with their ground state (42 atoms, 25 k-points, spin-polarised): 8.4 min on 16 vCPUs (AMD EPYC).", "phonopy, phonon spectrum and thermal properties from given force constants (42 atoms): 21 s on 4 vCPUs (AMD EPYC).", "phonopy, phonon density of states from given force constants (42 atoms): 8 s on 4 vCPUs (AMD EPYC).", "phonopy, phonon dispersion from given force constants (42 atoms): 2 s on 4 vCPUs (AMD EPYC).", "Together these used 82 vCPU-hours."]}}